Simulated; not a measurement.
{"formula": "RbBa2VF8", "space_group": "P2/m", "property": "effective masses", "method": {"name": "r²SCAN+U without spin–orbit coupling or phonons, as the bare bands' conductivity masses, averaged over each edge's carriers at 300 K", "program": "The DFT code and BoltzTraP2 26.3.1"}, "notes": ["A carrier's mass is the harmonic mean over directions.", "The distance to the next band is the least at one k-point, among the states within 0.1 eV of the edge.", "A density-of-states mass is that of one band with both spins which would hold as many carriers.", "The moments are held in their order, which a real crystal may have lost at 300 K. Another order, even of nearly the same energy, can halve or double a heavy mass.", "Values are capped at 50 mₑ. A heavier mass is only rough, and the interpolation's noise can make it far too light.", "These masses can depend strongly on the U, and with the same U two codes differed by a quarter in one of our tests. Real carriers in such a crystal may hop as small polarons, which are left out.", "Coordinates of k are in the reciprocal axes of the conventional cell.", "The remaining notes are on the crystal's structure and ground state.", "In our tests on five chlorides and bromides, the gap in r²SCAN with a U was up to 1.5 eV too narrow. We have tested no fluoride, whose gap may be several eV too narrow.", "r²SCAN+U can choose the wrong magnetic order, or give one to a crystal that really has none."], "caution": "Some of these results are doubtful; see the notes after them.", "structure": {"cell": {"a": 4.554, "b": 8.333, "c": 5.67, "beta": 99.75}, "sites": [["Rb", "1a", 0, 0, 0], ["Ba", "2l", 0.5, 0.2585, 0.5], ["V", "1b", 0, 0.5, 0], ["F", "2m", 0.4307, 0, 0.7244], ["F", "2n", 0.3901, 0.5, 0.198], ["F", "4o", 0.0675, 0.3236, 0.7785]], "relaxed_in": "r²SCAN+U (U = 1 eV on V)", "starting_structure": "a calculated one from the Alexandria database"}, "values": {"electron_mass_mₑ": 15, "electron_masses_by_direction_mₑ": {"at 2° from a": 5.0, "at 2° from the normal to the ab plane": "over 50", "along b": "over 50"}, "electron_density_of_states_mass_mₑ": 9.2, "effective_density_of_conduction_states_at_300_K_per_cm3": 7.1e+20, "conduction_bottom_at": "zone-boundary point k = (0.5, 0, −0.5)", "distance_to_the_next_conduction_band_of_its_spin_eV": 2.02, "distance_to_the_conduction_bottom_of_the_other_spin_eV": 1.16, "hole_mass_mₑ": "over 50", "hole_masses_by_direction_mₑ": {"at 3° from the normal to the ab plane": 46, "along b": "over 50", "at 3° from a": "over 50"}, "hole_density_of_states_mass_mₑ": 17, "effective_density_of_valence_states_at_300_K_per_cm3": 1.8e+21, "valence_top_at": "zone-boundary point k = (0.5, 0.5, −0.5)", "distance_to_the_next_valence_band_of_its_spin_eV": 0.0, "distance_to_the_valence_top_of_the_other_spin_eV": 2.28}, "ground_state": {"method": "r²SCAN+U", "program": "dft", "energy_above_hull_meV_per_atom": 97, "magnetic_order": "ferromagnetic", "kind_of_order_is_decided_in_this_method": false}, "notes_on_the_results": {"notes": ["The conduction band comes within 0.02 eV of its bottom at the zone-boundary point k = (0.5, 0.5, −0.5) too.", "Electrons, whose edge lies at the zone-boundary point k = (0.5, 0, −0.5): 5.05 mₑ at 2° from a, 180 at 2° from the normal to the ab plane and 930 along b, with a harmonic mean of 14.7. Their band comes within 0.02 eV of that edge at the zone-boundary point k = (0.5, 0.5, −0.5), where the gap counts as direct. Their density-of-states mass, that of one band with both spins which would hold as many carriers as all their valleys do, is 9.24 mₑ. At the edge's own wavevector, the next band of its spin lies 2.16 eV higher. Among the states within 0.1 eV of the edge, that vertical distance falls to about 2.02 eV. The other spin's edge lies about 1.16 eV higher.", "Holes, whose edge lies at the zone-boundary point k = (0.5, 0.5, −0.5): 45.5 mₑ at 3° from the normal to the ab plane, 59 along b and 100 at 3° from a, with a harmonic mean of 62. Their density-of-states mass, that of one band with both spins which would hold as many carriers as all their valleys do, is 17.3 mₑ. At the edge's own wavevector, the next band of its spin lies 0.07 eV lower. Among the states within 0.1 eV of the edge, that vertical distance falls to zero. The other spin's edge lies about 2.28 eV lower.", "The gap of these bands, 1.93 eV, is well under HSE06's, 3.70, but HSE06 can overstate the gaps of such compounds, so either may be the nearer.", "The remaining notes are on the crystal's structure and ground state.", "The magnetic order is undecided, since the lowest states are too close to rank with confidence."], "on_the_method": {"known_error": "We have no test on magnets or on bands as narrow as its electrons' and holes', whose masses depend strongly on the functional and the U, and whose real carriers often hop as small polarons."}}, "run_times": {"this_property": ["r²SCAN+U single point with band energies, 4 runs (12 atoms, 192 k-points, spin-polarised): from 20 s to 40 s (both of those: bands at 320 k-points) on 16 vCPUs, summing to 2.1 min.", "BoltzTraP2, band interpolation and Boltzmann transport (12 atoms, 3 bands, 157 irreducible k-points): 3 s on 4 vCPUs (Intel Xeon).", "Together these used 34 vCPU-minutes."]}}